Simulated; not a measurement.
{"formula": "Na2Y(CO3)F3", "space_group": "Pbca", "property": "orbital make-up of the electronic states", "method": {"name": "r²SCAN, with Löwdin's projections of the states", "program": "our DFT code", "known_error": "In our tests on 61 crystals, our DFT code and VASP agreed within 0.05 eV on a centre and 1 point on a share nine times in ten, but another choice of orbitals often changes a share by 10 to 60% of itself, and typically moves a centre by 0.1 eV, or by 0.3 for an early metal's d and 0.7 for a metal's p."}, "notes": ["Our DFT code projects the states on free atoms' orbitals, made orthogonal by Löwdin's method, and our own script averages over energy, so counts and shares are approximate.", "A shell's centre is the mean energy of the middle 80% of its filled states, over all its element's atoms, and its marks are the means around their 10% and 90% points. Its count includes its share of the bonds, so a formally empty shell has one too.", "What a shell has below the lowest energy that is counted, as in the 2s bands of N, O and F, is left out, so its count can be short.", "Energies are from the valence-band top, and states are counted down to −12 eV. A shell may have gaps between its marks, so its centre is a mean and needn't be a level. Weight in a distant band can pull a mark far out, and the centre too.", "The shares of the highest filled and the lowest empty state are means over any states that are degenerate with them. Those within 0.3 eV can differ, since a flatter band nearby can outweigh that state.", "The d shell of Y is wide enough to take in part of the neighbours' states, so its weight in the filled states can be too high.", "The remaining notes are on the crystal's structure and ground state.", "The gap in r²SCAN is typically 20 to 30% too narrow, by our tests."], "caution": "Some of these results are doubtful; see the notes after them.", "values": {"filled_shells": {"Y 4d": {"electrons_per_atom": 1.0, "centre_eV": -3.71, "lower_mark_eV": -6.0, "upper_mark_eV": -1.3}, "C 2p": {"electrons_per_atom": 1.4, "centre_eV": -5.62, "lower_mark_eV": -6.0, "upper_mark_eV": -4.8}, "O 2p": {"electrons_per_atom": 4.8, "centre_eV": -2.72, "lower_mark_eV": -6.5, "upper_mark_eV": -0.4}, "F 2p": {"electrons_per_atom": 5.7, "centre_eV": -3.08, "lower_mark_eV": -4.0, "upper_mark_eV": -2.2}}, "shares_within_0.3_eV_of_the_valence_band_top_percent": {"O 2p": 94, "Y 4d": 3, "F 2p": 2, "the rest": 1}, "shares_within_0.3_eV_of_the_conduction_band_bottom_percent": {"C 2p": 17, "O 2p": 8, "Y 4d": 8, "F 2p": 1, "the rest": 66}, "shares_of_the_highest_filled_state_percent": {"O 2p": 95, "Y 4d": 2, "F 2p": 2, "the rest": 1}, "shares_of_the_lowest_empty_state_percent": {"Y 4d": 1, "the rest": 98}}, "structure": {"cell": {"a": 6.439, "b": 10.62, "c": 14.033}, "sites": [["Na", "8c", 0.0543, 0.0065, 0.1059], ["Na", "8c", 0.2352, 0.7213, 0.756], ["Y", "8c", 0.0035, 0.1842, 0.4856], ["C", "8c", 0.0041, 0.518, 0.1756], ["O", "8c", 0.0011, 0.0615, 0.7422], ["O", "8c", 0.0505, 0.1336, 0.3147], ["O", "8c", 0.0697, 0.0129, 0.5901], ["F", "8c", 0.1529, 0.6253, 0.479], ["F", "8c", 0.1954, 0.22, 0.102], ["F", "8c", 0.2073, 0.1599, 0.9203]], "relaxed_in": "r²SCAN", "starting_structure": "a calculated one from the Materials Project"}, "ground_state": {"method": "r²SCAN", "program": "our DFT code", "energy_above_hull_meV_per_atom": 0, "magnetic_order": "none"}, "notes_on_the_results": {"notes": ["The rest of the states lies in shells that aren't named, such as most elements' outer s, or in no orbital, as between the atoms. At the conduction-band bottom it is so large that the named shells are a poor description. Most metals' empty p shells aren't projected on, so their neighbours' counts and shares take in part of that weight."]}, "run_times": {"this_property": ["Our DFT code, r²SCAN single point with density of states (80 atoms, 36 k-points, 216-point k-mesh for the density of states): 9.6 min on 16 vCPUs (Intel Xeon)."]}}